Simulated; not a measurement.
{"formula": "NaAl(CO3)(OH)2", "space_group": "Imma", "property": "refractive index and optical absorption", "method": {"name": "r²SCAN by independent particles, moved to HSE06's gap, without excitons, local fields, phonons or spin–orbit coupling", "program": "dft", "known_error": "In our tests on 54 crystals with direct gaps over 1.2 eV, it missed the refractive index measured below the gap by 3% on average, while Abbe numbers were about a quarter too high, and absorption near the edge was often only half the measured."}, "notes": ["Local fields, which are strong in a molecule or a molecular ion, would lower the index most along its bonds, and can halve the birefringence, though they hardly changed a carbonate's.", "The onsets share the error of HSE06's gap. In our tests on 19 crystals other than halides to which it gave over 6 eV, HSE06 missed the measured gap, mostly an edge of absorption, by 0.65 eV on average, and was usually too narrow.", "The remaining notes are on the crystal's structure and ground state.", "The gap in r²SCAN is typically 20 to 30% too narrow, by our tests."], "values": {"refractive_index_at_long_wavelengths": 1.53, "electronic_permittivity": 2.35, "refractive_index_at_589_nm": 1.54, "refractive_index_at_589_nm_by_polarisation": {"along a": 1.56, "along b": 1.48, "along c": 1.6}, "birefringence_at_long_wavelengths": 0.113, "birefringence_at_589_nm": 0.12, "abbe_number": 73, "onset_of_direct_absorption_at_1_per_μm_eV": 7.84, "onset_above_band_gap_eV": 0.78, "onset_of_direct_absorption_at_10_per_μm_eV": 8.04, "direct_absorption_at_589_nm_per_μm": 0, "efficiency_of_an_ideal_solar_cell_0.5_μm_thick_by_direct_absorption_percent": 0.0}, "measured": ["Measured: refractive index 1.53 (dawsonite)."], "structure": {"cell": {"a": 5.577, "b": 6.731, "c": 10.38}, "sites": [["Na", "4a", 0, 0, 0], ["Al", "4c", 0.25, 0.25, 0.25], ["H", "8h", 0, 0.0502, 0.72], ["C", "4e", 0, 0.25, 0.4983], ["O", "4e", 0, 0.25, 0.6192], ["O", "8h", 0, 0.0677, 0.2246], ["O", "8i", 0.2018, 0.25, 0.4352]], "relaxed_in": "r²SCAN", "starting_structure": "a calculated one from the Materials Project"}, "ground_state": {"method": "r²SCAN", "program": "dft", "energy_above_hull_meV_per_atom": 0, "magnetic_order": "none"}, "notes_on_the_results": {"notes": ["Every transition is moved up by 1.27 eV, which makes the least direct gap 7.26 eV, as in HSE06. The band gap in HSE06 is 7.06 eV, and without phonons nothing is absorbed between the two.", "The transition across r²SCAN's least direct gap, at Γ, is weak: its Kane energy 2|p|²/m is 0.07 eV, as a mean over polarisations (0.22 along a, 0.00 along b and 0.00 along c). The first transition at that point whose mean Kane energy is 1 eV or more lies 1.02 eV higher.", "Direct absorption that is under 1 per μm, but can still matter in a thick piece, begins at the least direct gap of 7.26 eV.", "Some polarisation reaches 1 per μm at 7.81 eV, and at 8.36 eV all of them do, a spread of 0.55 eV. By axis, it is first reached at 7.81 eV along a, 8.36 eV along b and 7.84 eV along c.", "Up to 14 eV, the mean ε₂, smoothed, has a peak of 3.7 at 9.0 eV.", "The remaining notes are on the crystal's structure and ground state.", "The crystal's relaxation began in space group Ima2 with 20 atoms in the primitive cell, and ended within 0.03 Å of the higher symmetry of space group Imma."]}, "run_times": {"this_property": ["HSE06 single point with band energies (20 atoms, 32 k-points, bands at 4 k-points): 17 s on 16 vCPUs (AMD EPYC).", "r²SCAN single point with independent-particle optics, 2 runs (20 atoms, 5×5×5 k-mesh): 17 s (1 k-point for the optics, 36 empty bands) and 2.6 min (52 empty bands) on 4 vCPUs (AMD EPYC).", "Together these used 16 vCPU-minutes."]}}